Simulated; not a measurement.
{"material": "amorphous Ta₂O₅ on InP", "family": "amorphous insulators on silicon, germanium and other cubic channels", "design": {"channel": "InP", "host": "Ta", "guest": "Ta", "share": 0.1, "nitrogen": 0}, "what": "one periodic stack of amorphous Ta₂O₅ and InP(001), with two interfaces", "formula": "In48Ta38O107P40", "method": "A stack is periodic, with two abrupt interfaces on InP(001), and has no native oxide, interlayer, hydrogen or fixed charge. Both of the channel's faces end in In. The insulator has just enough extra anions to take the electrons of the faces' cut bonds. The insulator was melted and quenched between the faces by the learned potential PET-MAD, with every mass set to 25 u, under restraints that keep the channel whole, its back bonds free of anions, the anions apart and the film unpolarised. Then r²SCAN relaxed it for up to about eight steps at one k-point, with the channel's inner planes held, and lined up the two sides by the potentials at their atoms. The insulator's edges are medians over 6 cells of the glass alone, which PET-MAD quenched and r²SCAN relaxed. They are from PBE0 with 1/ε∞ of exact exchange, in one snapshot of PET-MAD's zero-point and 300 K vibrations. The channel's edges are HSE06's at r²SCAN's lattice, with the valence edge raised as spin–orbit coupling raises r²SCAN's. The code is our DFT code, but for the channel's lattice and spin–orbit shift and the glass's ε∞, which are VASP's.", "check_against_measurements": {"summary": "This method failed its check, against internal photoemission from one group on 12 channels and photoemission from seven groups on silicon. Between channels, a change in the insulator's conduction edge over the channel's valence edge was 0.68 eV off (root mean square), where 0.5 was allowed and predicting no change gives 0.70. A change of insulator was 0.69 eV off for electrons, against 0.64, and 0.87 for holes, against 0.92. Without silica, both were about twice as far off as predicting no change. Against internal photoemission, the conduction edges of insulators other than silica lay 0.5 eV too low on silicon, on average, and 0.5 eV too high on germanium. Barriers for holes were 0.7 eV too high on average, and Al₂O₃'s and HfO₂'s on silicon 0.9 to 2.3 eV too high. Nine of the alloy channels weren't compared, SiGe among them. The channel's gap, which the barrier for electrons subtracts, is unchecked, as are the density, the permittivity and the bonds.", "properties": {}}, "caveats": ["The potential feels no long-range field, and it sets where the ions near the interface end up, and so the interface's dipole. Melting eight pairs again in r²SCAN moved their mean barriers by up to 0.7 eV, and the standard errors leave that out.", "A stack has a gap if r²SCAN gives it over 0.3 eV at its one k-point. The others are averaged in, and the mean is unsound if they are the majority.", "By our own rule, a cell is partly crystallised if its cations' strongest Bragg peak is over half a perfect crystal's. Glassy ones have 0.15 to 0.4 of it, and some lie between.", "The hybrid's gaps of these glasses can miss those of real films by about 2 eV either way. Silica's is 9.9 eV against a measured 8.9 (Afanas'ev and Stesmans, 2000)."], "this_stack": {"electron_barrier_ev": 2.01, "hole_barrier_ev": 2.34, "r2scan_gap_at_one_k_point_ev": 1.855}, "mean_of_all_stacks": {"electron_barrier_ev": 1.889, "hole_barrier_ev": 2.46, "percent_with_a_gap": 100.0}, "partly_crystallised": false, "strongest_bragg_peak_of_the_cations": 0.194, "mean_atom_of_the_channel_faces": {"bonds_to_insulator_anions": 2.5, "bonds_to_insulator_cations": 0.0, "bonds_along_the_face": 0.0, "share_with_under_four_bonds": 0.0}, "largest_force_left_ev_angstrom": 0.121, "quench_ps": 13.8, "structure_from_learned_potential": {"lattice_angstrom": [[11.81, 0.0, 0.0], [0.0, 11.81, 0.0], [0.0, 0.0, 34.085]], "sites_fractional": [["In", 0.0303, 0.009, 0.4313], ["In", 0.255, 0.2277, 0.4202], ["In", 0.0392, 0.5356, 0.4268], ["In", 0.268, 0.7504, 0.4356], ["In", 0.5015, 0.9759, 0.4419], ["In", 0.7587, 0.2566, 0.4371], ["In", 0.48, 0.4808, 0.4352], ["In", 0.8155, 0.7795, 0.4386], ["P", 0.1298, 0.3758, 0.3889], ["P", 0.3994, 0.1098, 0.3859], ["P", 0.1354, 0.8689, 0.3883], ["P", 0.3814, 0.6211, 0.3903], ["P", 0.6335, 0.381, 0.3924], ["P", 0.8822, 0.1297, 0.3933], ["P", 0.6416, 0.8712, 0.3949], ["P", 0.8848, 0.6328, 0.3895], ["In", 0.9982, 0.252, 0.3465], ["In", 0.255, 0.9999, 0.3461], ["In", 0.0056, 0.7567, 0.3448], ["In", 0.2545, 0.5024, 0.3454], ["In", 0.508, 0.2547, 0.3468], ["In", 0.7503, 0.0034, 0.3489], ["In", 0.5106, 0.7558, 0.3486], ["In", 0.7524, 0.5048, 0.3473], ["P", 0.125, 0.125, 0.3032], ["P", 0.375, 0.375, 0.3032], ["P", 0.125, 0.625, 0.3032], ["P", 0.375, 0.875, 0.3032], ["P", 0.625, 0.125, 0.3032], ["P", 0.875, 0.375, 0.3032], ["P", 0.625, 0.625, 0.3032], ["P", 0.875, 0.875, 0.3032], ["In", 0.0, 0.0, 0.2599], ["In", 0.25, 0.25, 0.2599], ["In", 0.0, 0.5, 0.2599], ["In", 0.25, 0.75, 0.2599], ["In", 0.5, 0.0, 0.2599], ["In", 0.75, 0.25, 0.2599], ["In", 0.5, 0.5, 0.2599], ["In", 0.75, 0.75, 0.2599], ["P", 0.125, 0.375, 0.2166], ["P", 0.375, 0.125, 0.2166], ["P", 0.125, 0.875, 0.2166], ["P", 0.375, 0.625, 0.2166], ["P", 0.625, 0.375, 0.2166], ["P", 0.875, 0.125, 0.2166], ["P", 0.625, 0.875, 0.2166], ["P", 0.875, 0.625, 0.2166], ["In", 0.0, 0.25, 0.1732], ["In", 0.25, 0.0, 0.1732], ["In", 0.0, 0.75, 0.1732], ["In", 0.25, 0.5, 0.1732], ["In", 0.5, 0.25, 0.1732], ["In", 0.75, 0.0, 0.1732], ["In", 0.5, 0.75, 0.1732], ["In", 0.75, 0.5, 0.1732], ["P", 0.125, 0.125, 0.1299], ["P", 0.375, 0.375, 0.1299], ["P", 0.125, 0.625, 0.1299], ["P", 0.375, 0.875, 0.1299], ["P", 0.625, 0.125, 0.1299], ["P", 0.875, 0.375, 0.1299], ["P", 0.625, 0.625, 0.1299], ["P", 0.875, 0.875, 0.1299], ["In", 0.9954, 0.0046, 0.0857], ["In", 0.2498, 0.2505, 0.0874], ["In", 0.9987, 0.503, 0.086], ["In", 0.2451, 0.7524, 0.0887], ["In", 0.509, 0.9934, 0.0846], ["In", 0.7554, 0.246, 0.0872], ["In", 0.4953, 0.5057, 0.0867], ["In", 0.7454, 0.7531, 0.0849], ["P", 0.1232, 0.3724, 0.0432], ["P", 0.3762, 0.1226, 0.0452], ["P", 0.111, 0.8634, 0.0465], ["P", 0.3666, 0.6328, 0.0448], ["P", 0.6252, 0.3738, 0.0481], ["P", 0.8784, 0.1331, 0.0404], ["P", 0.6332, 0.8758, 0.0343], ["P", 0.877, 0.6331, 0.0417], ["In", 0.0313, 0.2306, 0.9954], ["In", 0.2493, 0.9828, 0.0102], ["In", 0.9633, 0.7869, 0.9935], ["In", 0.2533, 0.4918, 0.0027], ["In", 0.508, 0.2429, 0.0053], ["In", 0.7625, 0.0187, 0.9888], ["In", 0.481, 0.7554, 0.9977], ["In", 0.7609, 0.4864, 0.0064], ["O", 0.8946, 0.93, 0.4626], ["Ta", 0.4898, 0.4409, 0.5483], ["Ta", 0.0528, 0.5424, 0.6173], ["O", 0.4938, 0.5912, 0.7735], ["Ta", 0.2561, 0.0013, 0.4923], ["O", 0.1428, 0.6735, 0.6072], ["O", 0.8658, 0.8646, 0.7895], ["O", 0.1453, 0.3796, 0.7045], ["O", 0.2873, 0.7906, 0.7953], ["O", 0.7864, 0.4135, 0.665], ["O", 0.101, 0.7558, 0.9561], ["O", 0.6528, 0.8634, 0.7351], ["O", 0.1667, 0.355, 0.8637], ["O", 0.492, 0.3333, 0.7468], ["Ta", 0.8397, 0.6665, 0.9008], ["O", 0.215, 0.9377, 0.7368], ["O", 0.1301, 0.3217, 0.9495], ["O", 0.7343, 0.6911, 0.5637], ["Ta", 0.1914, 0.0971, 0.7515], ["O", 0.3101, 0.3016, 0.6605], ["O", 0.1433, 0.6418, 0.4603], ["O", 0.7015, 0.7571, 0.8976], ["Ta", 0.9339, 0.3996, 0.5218], ["O", 0.5737, 0.2799, 0.877], ["O", 0.4129, 0.5742, 0.5411], ["O", 0.5997, 0.9338, 0.4908], ["O", 0.4886, 0.8555, 0.9036], ["O", 0.1237, 0.1654, 0.6159], ["Ta", 0.6405, 0.9032, 0.8881], ["O", 0.8051, 0.8917, 0.5355], ["Ta", 0.4132, 0.4145, 0.6501], ["O", 0.0101, 0.2819, 0.8075], ["O", 0.1148, 0.486, 0.7827], ["O", 0.8729, 0.391, 0.9701], ["O", 0.7086, 0.3771, 0.7315], ["O", 0.5529, 0.954, 0.8052], ["O", 0.4261, 0.0845, 0.933], ["Ta", 0.9552, 0.8858, 0.5163], ["Ta", 0.4555, 0.352, 0.8512], ["Ta", 0.1418, 0.2729, 0.6633], ["O", 0.7371, 0.2335, 0.9197], ["Ta", 0.2725, 0.7925, 0.7345], ["O", 0.9338, 0.3421, 0.8908], ["O", 0.5548, 0.1752, 0.7946], ["O", 0.6923, 0.993, 0.9283], ["O", 0.0047, 0.5945, 0.9036], ["Ta", 0.6459, 0.4828, 0.6836], ["O", 0.1171, 0.4, 0.6223], ["O", 0.2724, 0.7929, 0.6772], ["O", 0.5656, 0.3668, 0.6519], ["O", 0.625, 0.4726, 0.5708], ["O", 0.4112, 0.4232, 0.9877], ["Ta", 0.8932, 0.1651, 0.7892], ["Ta", 0.5829, 0.7173, 0.7497], ["Ta", 0.3774, 0.7381, 0.5317], ["O", 0.7738, 0.2715, 0.8028], ["O", 0.768, 0.0608, 0.7742], ["O", 0.4321, 0.4553, 0.8939], ["O", 0.9675, 0.9398, 0.8949], ["O", 0.318, 0.8958, 0.5269], ["O", 0.2181, 0.1133, 0.5364], ["Ta", 0.4113, 0.4673, 0.7584], ["Ta", 0.8785, 0.3525, 0.7053], ["O", 0.5279, 0.4218, 0.4908], ["O", 0.4323, 0.7728, 0.7344], ["O", 0.3307, 0.0586, 0.7863], ["O", 0.5576, 0.0584, 0.8732], ["Ta", 0.1503, 0.352, 0.8075], ["O", 0.6611, 0.4526, 0.9528], ["O", 0.0816, 0.5756, 0.672], ["O", 0.1331, 0.0813, 0.9807], ["O", 0.7829, 0.5174, 0.8933], ["Ta", 0.1163, 0.5281, 0.7253], ["O", 0.5307, 0.7767, 0.5453], ["O", 0.9305, 0.9511, 0.972], ["O", 0.9932, 0.5074, 0.4858], ["O", 0.025, 0.28, 0.5432], ["O", 0.6149, 0.1947, 0.4664], ["O", 0.3413, 0.9606, 0.8586], ["O", 0.8277, 0.4528, 0.5555], ["Ta", 0.2342, 0.8511, 0.8403], ["Ta", 0.0776, 0.2743, 0.9023], ["O", 0.6528, 0.7488, 0.7967], ["O", 0.2261, 0.5526, 0.9466], ["O", 0.343, 0.4169, 0.8081], ["Ta", 0.7491, 0.5648, 0.5917], ["O", 0.218, 0.6826, 0.5299], ["O", 0.0905, 0.8972, 0.8274], ["O", 0.7004, 0.7205, 0.4798], ["O", 0.8825, 0.2212, 0.7358], ["O", 0.1199, 0.1256, 0.8913], ["O", 0.3841, 0.2116, 0.8473], ["O", 0.8568, 0.7022, 0.9527], ["O", 0.4078, 0.4073, 0.5953], ["O", 0.6656, 0.6138, 0.7185], ["Ta", 0.0888, 0.1455, 0.5635], ["O", 0.3605, 0.7657, 0.5936], ["O", 0.2835, 0.5166, 0.7321], ["O", 0.1521, 0.6882, 0.7374], ["O", 0.8524, 0.3213, 0.4844], ["O", 0.2186, 0.2468, 0.774], ["Ta", 0.926, 0.9053, 0.8397], ["O", 0.5714, 0.4087, 0.8142], ["Ta", 0.2801, 0.7021, 0.6323], ["O", 0.8972, 0.5695, 0.6171], ["O", 0.108, 0.9316, 0.4904], ["O", 0.2222, 0.7314, 0.8767], ["Ta", 0.5881, 0.1619, 0.9198], ["O", 0.3386, 0.5627, 0.645], ["O", 0.1654, 0.1122, 0.4538], ["O", 0.4987, 0.6231, 0.9567], ["Ta", 0.8062, 0.3758, 0.9211], ["O", 0.1749, 0.1496, 0.6997], ["Ta", 0.0711, 0.6505, 0.5157], ["O", 0.2023, 0.9455, 0.9221], ["O", 0.4812, 0.4973, 0.6984], ["Ta", 0.665, 0.8181, 0.5197], ["O", 0.3783, 0.3268, 0.4503], ["O", 0.5092, 0.2864, 0.9452], ["Ta", 0.7087, 0.914, 0.7842], ["Ta", 0.5007, 0.4695, 0.9451], ["O", 0.9551, 0.4725, 0.7283], ["O", 0.4688, 0.2734, 0.5393], ["Ta", 0.0489, 0.024, 0.9322], ["O", 0.0467, 0.0888, 0.7687], ["Ta", 0.6331, 0.3075, 0.7779], ["O", 0.3269, 0.9224, 0.4486], ["O", 0.623, 0.13, 0.9772], ["O", 0.95, 0.737, 0.4861], ["O", 0.3957, 0.1065, 0.483], ["O", 0.6626, 0.581, 0.6391], ["O", 0.9944, 0.0263, 0.5509], ["Ta", 0.3641, 0.9491, 0.9212], ["O", 0.9172, 0.0675, 0.8329], ["O", 0.9777, 0.2832, 0.6691], ["Ta", 0.4548, 0.0723, 0.8205], ["O", 0.9687, 0.1658, 0.9397], ["O", 0.0435, 0.5303, 0.5551], ["O", 0.3669, 0.8805, 0.9735], ["O", 0.0248, 0.7773, 0.5493], ["O", 0.7451, 0.9255, 0.8462], ["Ta", 0.4779, 0.2448, 0.486], ["O", 0.3959, 0.7209, 0.4782], ["O", 0.9042, 0.7521, 0.8599], ["Ta", 0.1401, 0.6547, 0.919]]}, "structure_after_r2scan": {"lattice_angstrom": [[11.81, 0.0, 0.0], [0.0, 11.81, 0.0], [0.0, 0.0, 34.085]], "sites_fractional": [["In", 0.0246, 0.0093, 0.4313], ["In", 0.2503, 0.2277, 0.4199], ["In", 0.0338, 0.5356, 0.4267], ["In", 0.2619, 0.7513, 0.436], ["In", 0.4955, 0.9788, 0.4412], ["In", 0.7511, 0.2568, 0.4368], ["In", 0.4755, 0.4814, 0.4345], ["In", 0.8084, 0.7799, 0.439], ["P", 0.1264, 0.3765, 0.3888], ["P", 0.3957, 0.1095, 0.3859], ["P", 0.1305, 0.8689, 0.3888], ["P", 0.3777, 0.623, 0.3903], ["P", 0.6297, 0.3828, 0.3922], ["P", 0.8775, 0.1309, 0.3935], ["P", 0.6383, 0.8722, 0.3952], ["P", 0.8794, 0.6324, 0.3896], ["In", 0.9962, 0.2506, 0.3465], ["In", 0.252, 0.9973, 0.3462], ["In", 0.0031, 0.7543, 0.3451], ["In", 0.2533, 0.5019, 0.3455], ["In", 0.5066, 0.2537, 0.3469], ["In", 0.7491, 0.0019, 0.3489], ["In", 0.5097, 0.7551, 0.3488], ["In", 0.7515, 0.5038, 0.3469], ["P", 0.125, 0.125, 0.3032], ["P", 0.375, 0.375, 0.3032], ["P", 0.125, 0.625, 0.3032], ["P", 0.375, 0.875, 0.3032], ["P", 0.625, 0.125, 0.3032], ["P", 0.875, 0.375, 0.3032], ["P", 0.625, 0.625, 0.3032], ["P", 0.875, 0.875, 0.3032], ["In", 0.0, 0.0, 0.2599], ["In", 0.25, 0.25, 0.2599], ["In", 0.0, 0.5, 0.2599], ["In", 0.25, 0.75, 0.2599], ["In", 0.5, 0.0, 0.2599], ["In", 0.75, 0.25, 0.2599], ["In", 0.5, 0.5, 0.2599], ["In", 0.75, 0.75, 0.2599], ["P", 0.125, 0.375, 0.2166], ["P", 0.375, 0.125, 0.2166], ["P", 0.125, 0.875, 0.2166], ["P", 0.375, 0.625, 0.2166], ["P", 0.625, 0.375, 0.2166], ["P", 0.875, 0.125, 0.2166], ["P", 0.625, 0.875, 0.2166], ["P", 0.875, 0.625, 0.2166], ["In", 0.0, 0.25, 0.1732], ["In", 0.25, 0.0, 0.1732], ["In", 0.0, 0.75, 0.1732], ["In", 0.25, 0.5, 0.1732], ["In", 0.5, 0.25, 0.1732], ["In", 0.75, 0.0, 0.1732], ["In", 0.5, 0.75, 0.1732], ["In", 0.75, 0.5, 0.1732], ["P", 0.125, 0.125, 0.1299], ["P", 0.375, 0.375, 0.1299], ["P", 0.125, 0.625, 0.1299], ["P", 0.375, 0.875, 0.1299], ["P", 0.625, 0.125, 0.1299], ["P", 0.875, 0.375, 0.1299], ["P", 0.625, 0.625, 0.1299], ["P", 0.875, 0.875, 0.1299], ["In", 0.9939, 0.0052, 0.0856], ["In", 0.2487, 0.2509, 0.0874], ["In", 0.9978, 0.5029, 0.0864], ["In", 0.2439, 0.7535, 0.0885], ["In", 0.5079, 0.993, 0.0841], ["In", 0.7542, 0.2467, 0.0871], ["In", 0.4938, 0.5066, 0.0869], ["In", 0.7441, 0.7533, 0.0846], ["P", 0.118, 0.3694, 0.0434], ["P", 0.3712, 0.12, 0.045], ["P", 0.1062, 0.8612, 0.0463], ["P", 0.3629, 0.631, 0.0445], ["P", 0.6199, 0.3714, 0.048], ["P", 0.872, 0.1295, 0.04], ["P", 0.6278, 0.8726, 0.0334], ["P", 0.8743, 0.6303, 0.0416], ["In", 0.0238, 0.2273, 0.9956], ["In", 0.2421, 0.9826, 0.0098], ["In", 0.9568, 0.7843, 0.9939], ["In", 0.2474, 0.4898, 0.0033], ["In", 0.5012, 0.2417, 0.005], ["In", 0.7535, 0.0151, 0.9887], ["In", 0.4738, 0.7524, 0.9962], ["In", 0.7531, 0.4859, 0.0066], ["O", 0.8878, 0.9324, 0.4628], ["Ta", 0.4771, 0.4423, 0.5485], ["Ta", 0.0397, 0.5421, 0.6174], ["O", 0.4797, 0.5851, 0.774], ["Ta", 0.2492, 0.0033, 0.4924], ["O", 0.1322, 0.6711, 0.6075], ["O", 0.8528, 0.861, 0.7892], ["O", 0.1356, 0.3785, 0.7031], ["O", 0.2721, 0.7833, 0.7952], ["O", 0.7727, 0.4091, 0.6648], ["O", 0.0934, 0.7531, 0.9559], ["O", 0.6411, 0.8562, 0.7349], ["O", 0.1534, 0.3517, 0.8638], ["O", 0.4764, 0.3249, 0.7467], ["Ta", 0.8295, 0.6633, 0.9018], ["O", 0.199, 0.9325, 0.737], ["O", 0.1192, 0.3168, 0.9493], ["O", 0.7234, 0.6928, 0.5646], ["Ta", 0.1752, 0.0924, 0.7511], ["O", 0.2967, 0.2951, 0.6587], ["O", 0.1364, 0.6421, 0.4603], ["O", 0.6914, 0.7553, 0.8996], ["Ta", 0.9219, 0.4028, 0.5216], ["O", 0.561, 0.272, 0.8758], ["O", 0.399, 0.5749, 0.5409], ["O", 0.5907, 0.9335, 0.4903], ["O", 0.4767, 0.85, 0.904], ["O", 0.1089, 0.1647, 0.6154], ["Ta", 0.6281, 0.8986, 0.8883], ["O", 0.7953, 0.8917, 0.5347], ["Ta", 0.3985, 0.4101, 0.6497], ["O", 0.9961, 0.2761, 0.8078], ["O", 0.0995, 0.4803, 0.7828], ["O", 0.8616, 0.3869, 0.9705], ["O", 0.6924, 0.3718, 0.731], ["O", 0.539, 0.9499, 0.8046], ["O", 0.4146, 0.0804, 0.9333], ["Ta", 0.9463, 0.8893, 0.5163], ["Ta", 0.4412, 0.3437, 0.8507], ["Ta", 0.1283, 0.2692, 0.6624], ["O", 0.7259, 0.2299, 0.9193], ["Ta", 0.2576, 0.7881, 0.7346], ["O", 0.9215, 0.3412, 0.8914], ["O", 0.5388, 0.1696, 0.7949], ["O", 0.6819, 0.9891, 0.9279], ["O", 0.9935, 0.5932, 0.9045], ["Ta", 0.6322, 0.4783, 0.6836], ["O", 0.1028, 0.3986, 0.6224], ["O", 0.2586, 0.7889, 0.6775], ["O", 0.5521, 0.3657, 0.6507], ["O", 0.6111, 0.4758, 0.5714], ["O", 0.4032, 0.4172, 0.9879], ["Ta", 0.8784, 0.1619, 0.7893], ["Ta", 0.5679, 0.712, 0.7501], ["Ta", 0.3671, 0.7403, 0.5323], ["O", 0.7592, 0.2674, 0.803], ["O", 0.7519, 0.0563, 0.7743], ["O", 0.4187, 0.446, 0.8933], ["O", 0.9533, 0.9367, 0.8948], ["O", 0.3108, 0.8983, 0.5274], ["O", 0.2056, 0.1147, 0.5358], ["Ta", 0.3985, 0.4609, 0.7583], ["Ta", 0.863, 0.3462, 0.7051], ["O", 0.5181, 0.4244, 0.4911], ["O", 0.4182, 0.7688, 0.7348], ["O", 0.3153, 0.0544, 0.7861], ["O", 0.5448, 0.0528, 0.8731], ["Ta", 0.1366, 0.3475, 0.8078], ["O", 0.6487, 0.4482, 0.953], ["O", 0.0687, 0.5726, 0.6722], ["O", 0.1236, 0.078, 0.9803], ["O", 0.7709, 0.5155, 0.8941], ["Ta", 0.1025, 0.5234, 0.7255], ["O", 0.5212, 0.7769, 0.5456], ["O", 0.9213, 0.9477, 0.9718], ["O", 0.986, 0.5076, 0.4855], ["O", 0.0131, 0.2829, 0.5424], ["O", 0.6066, 0.1952, 0.4658], ["O", 0.3296, 0.9546, 0.8581], ["O", 0.8156, 0.4551, 0.5559], ["Ta", 0.2211, 0.8448, 0.8402], ["Ta", 0.0643, 0.2707, 0.9024], ["O", 0.6369, 0.7442, 0.7972], ["O", 0.2162, 0.5478, 0.9471], ["O", 0.3283, 0.409, 0.8078], ["Ta", 0.737, 0.5662, 0.5922], ["O", 0.2067, 0.688, 0.53], ["O", 0.0763, 0.8907, 0.8281], ["O", 0.6918, 0.7198, 0.4802], ["O", 0.8654, 0.2145, 0.7357], ["O", 0.1043, 0.1217, 0.8904], ["O", 0.3683, 0.2035, 0.8481], ["O", 0.8474, 0.6999, 0.9535], ["O", 0.3921, 0.4071, 0.595], ["O", 0.6503, 0.6088, 0.7189], ["Ta", 0.0763, 0.1475, 0.5626], ["O", 0.3502, 0.7625, 0.5943], ["O", 0.2699, 0.5132, 0.7331], ["O", 0.1375, 0.6838, 0.7375], ["O", 0.8407, 0.3259, 0.484], ["O", 0.2014, 0.2414, 0.7738], ["Ta", 0.9123, 0.9006, 0.8398], ["O", 0.5569, 0.4023, 0.8136], ["Ta", 0.2692, 0.6991, 0.6327], ["O", 0.8844, 0.5707, 0.6181], ["O", 0.1013, 0.9325, 0.4898], ["O", 0.2123, 0.7271, 0.877], ["Ta", 0.5779, 0.1571, 0.9193], ["O", 0.3267, 0.5596, 0.6465], ["O", 0.1584, 0.1139, 0.4534], ["O", 0.4847, 0.6175, 0.9554], ["Ta", 0.7934, 0.3731, 0.9218], ["O", 0.1604, 0.1464, 0.6994], ["Ta", 0.0611, 0.6517, 0.5152], ["O", 0.1909, 0.9434, 0.9215], ["O", 0.4674, 0.4897, 0.6992], ["Ta", 0.6555, 0.8181, 0.5195], ["O", 0.3735, 0.3284, 0.4491], ["O", 0.5001, 0.2816, 0.9445], ["Ta", 0.6955, 0.9089, 0.784], ["Ta", 0.4885, 0.464, 0.9444], ["O", 0.9421, 0.4641, 0.7277], ["O", 0.4612, 0.2754, 0.5391], ["Ta", 0.037, 0.0204, 0.9319], ["O", 0.0309, 0.084, 0.7684], ["Ta", 0.6178, 0.3003, 0.7777], ["O", 0.3206, 0.9247, 0.4487], ["O", 0.614, 0.1267, 0.9768], ["O", 0.9423, 0.7383, 0.485], ["O", 0.3843, 0.1118, 0.4832], ["O", 0.6503, 0.5795, 0.6399], ["O", 0.9819, 0.0286, 0.5497], ["Ta", 0.3535, 0.9451, 0.921], ["O", 0.9016, 0.0628, 0.8324], ["O", 0.9653, 0.2785, 0.6697], ["Ta", 0.4384, 0.0654, 0.8207], ["O", 0.9572, 0.1619, 0.9398], ["O", 0.0309, 0.5331, 0.5552], ["O", 0.357, 0.8776, 0.9733], ["O", 0.0123, 0.7784, 0.5489], ["O", 0.7318, 0.9189, 0.8458], ["Ta", 0.4708, 0.2474, 0.4857], ["O", 0.3875, 0.7226, 0.4791], ["O", 0.8903, 0.747, 0.8596], ["Ta", 0.131, 0.65, 0.9194]]}, "definitions": "The barrier for holes is the channel's valence edge less the insulator's, and that for electrons is the insulator's conduction edge less the channel's. By our own rule, the glass's valence edge passes over one filled level for every 20 anions, which in oxides usually puts it 0.2 to 0.7 eV under the highest, and with nitrogen can put it further. Its conduction edge passes over up to as many empty levels that are spread over fewer than ten atoms.", "run_times": ["r²SCAN and HSE06 on the channel's crystal in our DFT code (8 atoms): 28 s on 16 vCPUs (AMD EPYC).", "melt, quench and vibrations of the glass with PET-MAD, 6 runs (98 atoms): 900 to 1,981 s each on 4 vCPUs (AMD EPYC, Intel Xeon).", "r²SCAN relaxation of the glass in our DFT code, 6 runs (98 atoms): 135 to 507 s each on 16 vCPUs (AMD EPYC, Intel Xeon).", "levels of the glass in our DFT code, once with HSE06 and twice with dielectric-dependent PBE0, 6 runs (98 atoms): 205 to 414 s each on 16 vCPUs (AMD EPYC).", "melt and quench of the insulator on the channel with PET-MAD, 10 runs (233 atoms): 892 to 2,651 s each on 16 vCPUs (AMD EPYC, Intel Xeon).", "r²SCAN relaxation of the stack in our DFT code, 10 runs (233 atoms): 179 to 417 s each on 16 vCPUs (AMD EPYC, Intel Xeon)."]}